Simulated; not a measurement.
{"formula": "C12H10O2S2", "space_group": "P2_1/c", "property": "effective masses", "method": {"name": "r²SCAN+rVV10 without spin–orbit coupling or phonons, as the bare bands' conductivity masses, averaged over each edge's carriers at 300 K", "program": "The DFT code and BoltzTraP2 26.3.1"}, "notes": ["A carrier's mass is the harmonic mean over directions.", "The distance to the next band is the least at one k-point, among the states within 0.1 eV of the edge.", "Coordinates of k are in the reciprocal axes of the conventional cell.", "The remaining notes are on the crystal's structure and ground state.", "In a crystal of molecules, the gap in r²SCAN+rVV10 was typically 35 to 45% narrower than by G₀W₀ in our tests."], "structure": {"cell": {"a": 5.464, "b": 6.115, "c": 16.63, "beta": 106.98}, "sites": [["C", "4e", 0.0087, 0.2197, 0.0838], ["C", "4e", 0.0822, 0.0997, 0.0151], ["C", "4e", 0.16, 0.0881, 0.6187], ["C", "4e", 0.325, 0.7421, 0.2014], ["C", "4e", 0.3576, -0.0094, 0.5957], ["C", "4e", 0.4502, 0.6998, 0.1422], ["H", "4e", 0.0679, 0.2133, 0.963], ["H", "4e", 0.2851, 0.0559, 0.038], ["H", "4e", 0.3575, 0.6249, 0.746], ["H", "4e", 0.3986, 0.1969, 0.8666], ["H", "4e", 0.4339, 0.0587, 0.548], ["O", "4e", 0.1709, 0.6611, 0.3909], ["S", "4e", 0.0943, 0.5537, 0.1997]], "relaxed_in": "r²SCAN+rVV10", "starting_structure": "a measured one from the Crystallography Open Database"}, "values": {"electron_mass_mₑ": 3.6, "electron_masses_by_direction_mₑ": {"at 3° from a": 2.0, "along b": 4.6, "at 3° from the normal to the ab plane": 7.9}, "electron_density_of_states_mass_mₑ": 5.3, "effective_density_of_conduction_states_at_300_K_per_cm3": 3e+20, "conduction_bottom_at": "near k = (0.5, 0.4, 0)", "distance_to_the_next_conduction_band_eV": 0.0, "hole_mass_mₑ": 6.9, "hole_masses_by_direction_mₑ": {"along b": 4.5, "at 12° from the normal to the bc plane": 6.8, "at 12° from c": 16}, "hole_density_of_states_mass_mₑ": 6.3, "effective_density_of_valence_states_at_300_K_per_cm3": 4e+20, "valence_top_at": "zone-boundary point k = (0.5, 0, 0)", "distance_to_the_next_valence_band_eV": 0.0}, "ground_state": {"method": "r²SCAN+rVV10", "program": "dft", "energy_above_hull_meV_per_atom": 203, "magnetic_order": "none"}, "notes_on_the_results": {"notes": ["The remaining notes are on the crystal's structure and ground state.", "Its volume ends 7% smaller than in the measured structure from which it began. The calculation leaves out thermal and zero-point expansion."], "on_the_method": {"known_error": "We have no test on crystals of molecules or on bands as narrow as its electrons' and holes', whose masses depend strongly on the functional, and whose real carriers often hop as small polarons."}}, "run_times": {"this_property": ["r²SCAN+rVV10 single point with band energies, 6 runs (52 atoms, 18 k-points): from 8 s (bands at 33 k-points) to 2.0 min (bands at 320 k-points) on 16 vCPUs, summing to 6.1 min.", "BoltzTraP2, band interpolation and Boltzmann transport (52 atoms, 12 bands, 404 irreducible k-points): 5 s on 4 vCPUs (Intel Xeon).", "Together these used 98 vCPU-minutes."]}}